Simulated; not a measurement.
{"formula": "Rb2PaI5Cl", "space_group": "I4mm", "property": "orbital make-up of the electronic states", "method": {"name": "r²SCAN+rVV10, with Löwdin's projections of the states", "program": "our DFT code", "known_error": "In our tests on 61 crystals, our DFT code and VASP agreed within 0.05 eV on a centre and 1 point on a share nine times in ten, but another choice of orbitals often changes a share by 10 to 60% of itself, and typically moves a centre by 0.1 eV, or by 0.3 for an early metal's d and 0.7 for a metal's p."}, "notes": ["Our DFT code projects the states on free atoms' orbitals, made orthogonal by Löwdin's method, and our own script averages over energy, so counts and shares are approximate.", "A shell's centre is the mean energy of the middle 80% of its filled states, over all its element's atoms, and its marks are the means around their 10% and 90% points. Its count includes its share of the bonds, so a formally empty shell has one too.", "Energies are from the valence-band top, and states are counted down to −12 eV, or −17 for Rb 4p, Pa 6d, I 5p and Cl 3p. A shell may have gaps between its marks, so its centre is a mean and needn't be a level. Weight in a distant band can pull a mark far out, and the centre too.", "In reality the 5f states of Pa are much changed by spin–orbit coupling and by correlation, which are left out, so their figures are only a rough guide.", "The shares of the highest filled and the lowest empty state are means over any states that are degenerate with them. Those within 0.3 eV can differ, since a flatter band nearby can outweigh that state.", "The rest of the states lies in shells that aren't named, such as most elements' outer s, or in no orbital, as between the atoms. Most metals' empty p shells aren't projected on, so their neighbours' counts and shares take in part of that weight.", "The d shell of Pa is wide enough to take in part of the neighbours' states, so its weight in the filled states can be too high.", "These states are calculated without spin–orbit coupling, which would split I 5p and Rb 4p.", "The remaining notes are on the crystal's structure and ground state.", "Few compounds of Pa have been made, so a missing competing phase is likelier than usual.", "A partly filled 5f shell has several states in r²SCAN, and a calculation can end in one that is up to 0.1 eV per atom above the lowest, with another gap and another ranking of the magnetic orders.", "r²SCAN puts the filled 5f levels of protactinium too high and the empty ones too low, so the real gap may be much wider than r²SCAN's, as it was by 1.5 to 2 eV in our tests of three dioxides.", "With spin–orbit coupling a gap in r²SCAN+rVV10 is usually too narrow, so it needn't be nearer the real one than the gap without.", "r²SCAN+rVV10 can choose the wrong magnetic order, or give one to a crystal that really has none."], "caution": "The crystal's structure or ground state is in some doubt; see the notes after the results.", "structure": {"cell": {"a": 8.4, "c": 11.061}, "sites": [["Rb", "4b", 0, 0.5, 0], ["Pa", "2a", 0, 0, 0.243], ["I", "2a", 0, 0, 0.5135], ["I", "8c", 0.2552, 0.2552, 0.2534], ["Cl", "2a", 0, 0, 0.0084]], "relaxed_in": "r²SCAN+rVV10", "starting_structure": "a calculated one from the Alexandria database"}, "values": {"filled_shells": {"Rb 4p": {"electrons_per_atom": 6.0, "centre_eV": -11.88, "lower_mark_eV": -11.9, "upper_mark_eV": -11.8}, "Pa 6d": {"electrons_per_atom": 2.4, "centre_eV": null, "lower_mark_eV": null, "upper_mark_eV": -2.7}, "Pa 5f": {"electrons_per_atom": 1.9, "centre_eV": -1.06, "lower_mark_eV": -3.1, "upper_mark_eV": 0.0}, "I 5p": {"electrons_per_atom": 5.3, "centre_eV": -2.81, "lower_mark_eV": -3.9, "upper_mark_eV": -1.9}, "Cl 3p": {"electrons_per_atom": 5.3, "centre_eV": -4.13, "lower_mark_eV": -4.7, "upper_mark_eV": -3.0}}, "shares_within_0.3_eV_of_the_valence_band_top_percent": {"Pa 5f": 100}, "shares_within_0.3_eV_of_the_conduction_band_bottom_percent": {"Pa 5f": 85, "I 5p": 10, "Cl 3p": 2, "Pa 6d": 1, "the rest": 3}, "shares_of_the_highest_filled_state_percent": {"Pa 5f": 100}, "shares_of_the_lowest_empty_state_percent": {"Pa 5f": 87, "I 5p": 9, "Pa 6d": 1, "Cl 3p": 1, "the rest": 2}}, "ground_state": {"method": "r²SCAN+rVV10", "program": "our DFT code", "energy_above_hull_meV_per_atom": 29, "magnetic_order": "antiferromagnetic"}, "notes_on_the_results": {"notes": ["Part of Pa 6d lies far down, among the s bands, which pull its lower mark down to −13.4 eV, and can pull its centre too, which comes out at −4.91 eV, so neither is given as a value.", "The highest energy at which Rb 4p holds most of the states is −11.78 eV, and the next band begins 6.80 eV above that.", "The remaining notes are on the crystal's structure and ground state.", "The ground state's moments on protactinium are the spins alone, without the orbital moments that spin–orbit coupling brings. The real moments on protactinium, and their order, may be quite different, or they may vanish.", "The spins lie 8.1 Å or more apart and hardly couple, so they would be paramagnetic at all but the lowest temperatures."]}, "run_times": {"this_property": ["Our DFT code, r²SCAN+rVV10 single point with density of states (18 atoms, 3×3×3 k-mesh, 245-point k-mesh for the density of states, spin-polarised): 3.7 min on 16 vCPUs (Intel Xeon)."]}}